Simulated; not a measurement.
{"formula": "Ca2CoSi2O7", "space_group": "P-42_1m", "property": "relaxed structure and formation energy", "method": {"name": "r²SCAN+U (U = 2.3 eV on Co)", "program": "dft", "known_error": "On oxides and halides with a U in our tests, it missed measured formation enthalpies by 0.03 eV per atom and volumes by 1% on average. Its competing phases and elements may have used any of our builds. Put on one zero, their energies agreed within 0.13 meV per atom in nine of ten, but about one magnetic run in fifty ended in another state."}, "notes": ["The hull is built from a list of measured and predicted phases of these elements, in the same method. Most of those were relaxed by a learned potential and then loosely by DFT, which in a few left the potential's cell as it was.", "The energies of the metals with a U, and of O₂, F₂ and Cl₂, each have a shift that is fitted to measured formation enthalpies.", "A label such as O1 counts that element's sites, in the structure's order.", "The formation energy is relative to fcc Ca, Co's fitted energy, diamond Si and O₂'s fitted energy.", "Our list of phases has no other structure of this formula, so none was compared.", "In our tests on oxides, the gap in r²SCAN with a U missed measured ones by 0.5 eV on average, and was about as often too wide as too narrow.", "r²SCAN+U can choose the wrong magnetic order, or give one to a crystal that really has none."], "caution": "Some of these results are doubtful; see the notes after them.", "values": {"formation_energy_eV_per_atom": -2.995, "energy_above_hull_meV_per_atom": 15, "band_gap_eV": 3.67, "gap_is_direct": false, "least_direct_gap_eV": 3.75, "density_g_per_cm3": 3.33, "volume_Å3_per_atom": 12.79, "magnetic_order": "antiferromagnetic", "kind_of_order_is_decided_in_this_method": true, "net_moment_μB_per_formula_unit": 0.0, "dimensions_of_bonding": 3, "is_polar": false, "nearest_neighbours_Å": {"Si–O": 1.6, "Co–O": 1.95, "Ca–O": 2.39}, "neighbours": {"Ca": "8 O at 2.39 to 2.75 Å", "Co": "4 O at 1.95 Å [CoO₄ tetrahedron]", "Si": "4 O (1 at 1.60, 2 at 1.63 and 1 at 1.66 Å) [SiO₄ tetrahedron, angles 101 to 118°]", "O1": "2 Si at 1.66 Å (139° apart) and 2 Ca at 2.45 Å", "O2": "1 Si at 1.60 Å and 3 Ca (1 at 2.43 and 2 at 2.75 Å)", "O3": "1 Si at 1.63 Å, 1 Co at 1.95 Å (Si–O–Co 116°) and 2 Ca at 2.39 and 2.66 Å"}, "shortest_distances_of_other_pairs_Å": {"Ca–Si": 3.01, "Co–Si": 3.04, "Si–Si": 3.12, "Ca–Ca": 3.75, "Ca–Co": 3.84}, "lowest_mixture_of_other_formulas": [{"formula": "CaSiO3", "space_group": "P-1", "share_of_atoms": 0.833, "formation_energy_eV_per_atom": -3.365, "structure_is_from": "the Materials Project"}, {"formula": "CoO", "space_group": "P6_3mc", "share_of_atoms": 0.167, "formation_energy_eV_per_atom": -1.233, "structure_is_from": "the Materials Project"}], "energy_above_that_mixture_meV_per_atom": 15}, "measured": ["The measured magnetic order is antiferromagnetic, k = (0, 0, 0), at 3.5 K, by neutron diffraction, on a powder (Soda et al., arXiv:1703.05476, 2017).", "The measured ordered moment of its Co atoms is 3.1 ± 0.2 μB, at 2 K, by neutron diffraction, on a single crystal (Soda et al., arXiv:1703.05476, 2017).", "The measured Néel temperature is 6 K (quoted by Soda et al., arXiv:1703.05476, 2017).", "The measured direction of the moments is along [100], at 2 K, by neutron diffraction, on a single crystal (Soda et al., arXiv:1703.05476, 2017).", "The measured static permittivity is 9, along c, at constant stress, by capacitance measurement, on a single crystal (Shannon et al., European Journal of Mineralogy, 1992).", "The measured static permittivity is 12.44, in the basal plane, at constant stress, by capacitance measurement, on a single crystal (Shannon et al., European Journal of Mineralogy, 1992).", "A real order can be non-collinear, or repeat over a longer distance than any of the few arrangements that are calculated.", "An ordered moment that is measured by neutrons includes the orbital part, and in an antiferromagnet is lowered by zero-point fluctuations of the spins, while a calculated one is the spin within a sphere.", "Measured: volume 12.80 Å³/atom (diffraction).", "Measured: volume 12.89 Å³/atom (297 K, diffraction)."], "structure": {"cell": {"a": 7.832, "c": 5.004}, "sites": [["Ca", "4e", 0.1692, 0.6692, 0.4992], ["Co", "2a", 0, 0, 0], ["Si", "4e", 0.3592, 0.8592, 0.0699], ["O", "2c", 0, 0.5, 0.8149], ["O", "4e", 0.3571, 0.8571, 0.7507], ["O", "8f", 0.0817, 0.1863, 0.7755]], "relaxed_in": "r²SCAN+U (U = 2.3 eV on Co)", "before_relaxation": {"source": "a calculated one from the Materials Project", "space_group": "P-42_1m", "cell": {"a": 7.909, "c": 5.063}, "sites": [["Ca", "4e", 0.1701, 0.6701, 0.4994], ["Co", "2a", 0, 0, 0], ["Si", "4e", 0.3591, 0.8591, 0.0678], ["O", "2c", 0, 0.5, 0.816], ["O", "4e", 0.3569, 0.8569, 0.7492], ["O", "8f", 0.0823, 0.186, 0.7775]]}}, "notes_on_the_results": {"notes": ["A learned potential took the relaxation's first steps, and DFT finished it. Its relaxation looked for no distortion of lower symmetry, except any that an order of spins or orbitals brings. A separate calculation of its harmonic phonons, in the same method, gave an imaginary mode. That may mean that the crystal would distort at 0 K, but in a metal or a magnet it can also be only an error of that calculation. These values are for the structure as given.", "Through its 8 O, Ca shares a face with 1 Ca, edges with 4 Ca and 3 Si, and corners with 4 Co and 3 Si. Through its 4 O, Co shares corners with 8 Ca and 4 Si. Through its 4 O, Si shares edges with 3 Ca, and corners with 3 Ca, 2 Co and 1 Si (Si–O–Si 139°).", "The CoO in the mixture lies 4 meV per atom below its usual form, which is in space group Fm-3m (COD 1533087).", "The relaxed crystal is itself among the listed phases, one from the Materials Project, and the Materials Project or the COD lists a sample in its space group.", "Occupations of the d shells' natural orbitals, out of 1 for each spin, with U = 2.3 eV on Co: Co, majority 1.00 × 2, 0.99 × 3 and minority 1.00 × 2, 0.10, 0.09 × 2.", "The electrons with a U may settle in several states, and this is the lowest that a search found in this cell.", "The band gap is indirect, from M to Γ. The least direct gap lies at Γ."]}, "run_times": {"relaxation_and_ground_state": ["r²SCAN+U single point, 10 runs (spin-polarised): from 18 s (24 atoms, 16 k-points, light settings) to 43 s (48 atoms, 16 k-points, light settings) on 4 vCPUs (AMD EPYC), summing to 4.7 min.", "r²SCAN+U single point, 4 runs (spin-polarised): from 17 s (24 atoms, 128 k-points) to 23 s (48 atoms, 16 k-points, light settings) on 16 vCPUs (AMD EPYC), summing to 82 s.", "r²SCAN+U search for the lowest filling of the orbitals, 2 runs (24 atoms, 8 k-points, spin-polarised, light settings): 20 to 22 s each on 4 vCPUs (AMD EPYC).", "r²SCAN+U relaxation (24 atoms, 45 k-points, spin-polarised, 6 steps): 17 s on 16 vCPUs (AMD EPYC).", "r²SCAN+U single point (24 atoms, 45 k-points, light settings): 19 s on 4 vCPUs (AMD EPYC).", "r²SCAN+U single point with band energies, 2 runs (24 atoms, 128 k-points, spin-polarised): 29 s (bands at 6 k-points) and 47 s (bands at 42 k-points) on 16 vCPUs (AMD EPYC).", "Together these used 70 vCPU-minutes."]}}